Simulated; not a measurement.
{"formula": "K2PdCl4", "space_group": "P4/mmm", "property": "lattice thermal conductivity", "of": {"temperature_K": 600}, "method": {"name": "the phonons' Boltzmann equation with three-phonon, four-phonon and isotope scattering, and wave-like tunnelling between branches, on forces from r²SCAN+rVV10", "program": "The DFT code, phono3py 4.13 and FourPhonon 1.3, with our own scripts for the force constants", "known_error": "In our tests near 300 K, some in PBEsol, crystals that were too anharmonic for this method or had imaginary modes came out at 0.3 to 4 times the measured value."}, "notes": ["Wavevectors q are in the reciprocal axes of the conventional cell.", "The remaining notes are on the crystal's structure and ground state.", "In our tests on compounds of Rh, Ir, Pd, Pt or Au with oxygen or a halogen, the gap in r²SCAN+rVV10 was typically 30 to 50% narrower than HSE06's, which may itself be too wide."], "caution": "Some of these results are doubtful; see the notes after them.", "values": {"conductivity_W_per_m_K": null}, "structure": {"cell": {"a": 7.002, "c": 4.008}, "sites": [["K", "2e", 0, 0.5, 0.5], ["Pd", "1a", 0, 0, 0], ["Cl", "4j", 0.2339, 0.2339, 0]], "relaxed_in": "r²SCAN+rVV10", "starting_structure": "a measured one from the Crystallography Open Database"}, "ground_state": {"method": "r²SCAN+rVV10", "program": "dft", "energy_above_hull_meV_per_atom": 0, "magnetic_order": "none"}, "notes_on_the_results": {"notes": ["The conductivity isn't settled, since in displacements as large as thermal motion's at 600 K the cubic forces are 34.1% of the harmonic ones, and we trust force constants of the lattice at rest only up to 30%. The fitted force constants give no imaginary phonon.", "Its phonons' widths are on average 12.8% of their frequencies, where we trust this perturbation theory only up to 8%. The solution itself came to 0.53 W/(m K), as a mean over directions. That and the figures below may be far off, and count as no values. In our tests, crystals that were too anharmonic mostly came out at 0.4 to 0.9 times their measured conductivities, but CuI at 4 times. The force constants were fitted to the forces in 98 randomly displaced supercells, with Born charges found by perturbation theory with r²SCAN.", "By direction, the solution came to 0.56 W/(m K) in the plane of a and b, and 0.45 along c.", "The heat capacity is 1.45 MJ/(m³ K). In displacements as large as classical thermal motion's, the cubic forces are 34% of the harmonic ones. The strongest bonds set that figure, which says little of a loosely held atom. Over all the modes, most of which carry little heat, the phonons' widths are on average 12.8% of their frequencies. Four-phonon collisions make 23% of the scattering of those that carry the heat.", "Half of the heat is carried by phonons below 37 cm⁻¹, and nine tenths below 109, in a spectrum that reaches 338 and whose widest gap runs from 208 to 265. Half is carried by free paths of over 4.2 nm, in modes that hold 1.3% of the heat capacity. Half is carried by phonons that are faster than 1.7 km/s, and half by those that live longer than 2.5 ps. These medians follow whichever modes still carry the heat, so more scattering can raise them.", "By frequency, in steps of 20 cm⁻¹ from zero, the shares of the heat are 26, 31, 21, 7, 4, 3 and 4%, with 5% above 140. By branch, counted from the lowest at each wavevector, the first 6 carry 20, 30, 30, 3, 3 and 3%, and the other 15 together 12%.", "These are the 8 modes with the largest shares of the heat on this mesh of 1,377 wavevectors, each with its number of equivalent wavevectors, its frequency, speed and lifetime, and their joint share: branch 3 at q = (1/9, 0, 0), ×4, 19 cm⁻¹, 3.5 km/s, 16 ps, 6.2%; branch 2 at q = (1/9, 0, 1/17), ×8, 14 cm⁻¹, 1.9 km/s, 26 ps, 4.9%; branch 3 at q = (0, 0, 1/17), ×2, 15 cm⁻¹, 3.1 km/s, 27 ps, 3.6%; branch 3 at q = (1/9, 0, 1/17), ×8, 24 cm⁻¹, 3.2 km/s, 4.2 ps, 2.3%; branch 2 at q = (1/9, 1/9, 0), ×4, 17 cm⁻¹, 2.2 km/s, 17 ps, 2.2%; branch 2 at q = (1/9, 1/9, 1/17), ×8, 19 cm⁻¹, 2.1 km/s, 7.2 ps, 1.6%; branch 3 at q = (1/9, 1/9, 0), ×4, 24 cm⁻¹, 3.1 km/s, 5.7 ps, 1.5%; branch 3 at q = (2/9, 1/9, 1/17), ×16, 41 cm⁻¹, 2.7 km/s, 2.3 ps, 1.4%. The modes nearest Γ also stand for the longer waves that the mesh misses, so their shares, and those of the lowest frequencies, depend on the mesh. The four-phonon rates are sampled at random, so the lifetime and share of a mode that is scattered mostly that way can be far off.", "It would be 24% higher without four-phonon scattering, the same with one isotope of each element, and the same by relaxation times. Tunnelling between modes gives 30% of it, or 0.16 W/(m K), which is left out of the shares of the heat above. Our own correction for the longest sound waves, which phono3py's mesh samples poorly, gives 8% of the conductivity. In grains of 100 nm, whose walls scatter every phonon, it is 0.48 W/(m K), or 91% as much. That includes 0.16 W/(m K) of tunnelling, which was calculated again with the walls' scattering added to the modes' widths. Of the heat in those grains, tunnelling aside, half is carried below 39 cm⁻¹ and nine tenths below 118, and the lowest three branches carry 76%. With tunnelling, the conductivity within such a grain is 0.52 W/(m K) along a, 0.52 along b and 0.40 along c. Tunnelling isn't calculated again for the mean values without four-phonon scattering and with one isotope of each element, but is held at 0.16 W/(m K).", "By the fitted force constants, the lowest optical mode at Γ is 87 cm⁻¹, moving the atoms mostly along c, with 100% of its kinetic energy on Cl; and the lowest mode of the waves that double the cell, at X, is 33 cm⁻¹, moving the atoms mostly perpendicular to c, with 47% of its kinetic energy on Cl, 43% on Pd and 10% on K. Under 40 cm⁻¹ the fit can be off by tens of cm⁻¹, and can hide a weak instability. A mode can be low because its atoms are heavy, so these shares needn't show which atom is held most loosely.", "At 600 K its phonons are strongly damped. Heat then also shifts their frequencies, which is left out, and can change the value by a third or more.", "A separate calculation of its harmonic spectrum, by frozen waves, found no imaginary mode at its own wavevectors."]}, "run_times": {"this_property": ["Drawing of randomly displaced supercells: 1 s on 4 vCPUs (AMD EPYC).", "r²SCAN+rVV10 single point, 56 runs: from 6 s (35 atoms, 6 k-points) to 27 s (35 atoms, 3×3×3 k-mesh) on 16 vCPUs (AMD EPYC), summing to 12 min.", "r²SCAN+rVV10 single point, 46 runs: from 12 s (21 atoms, 2×2×2 k-mesh) to 22 s (28 atoms, 2×2×2 k-mesh) on 4 vCPUs (AMD EPYC), summing to 13 min.", "r²SCAN DFPT permittivity and Born charges with their ground state (7 atoms, 72 k-points, further k-points of its own for the field's response): 20 s on 4 vCPUs (AMD EPYC).", "phono3py and FourPhonon, phonon Boltzmann transport with three-phonon scattering and randomly sampled four-phonon processes, after a fit of force constants to given forces (7 atoms, 1,377 three-phonon q-points): 2.7 min on 16 vCPUs (Intel Xeon).", "Together these used 4.7 vCPU-hours."]}}